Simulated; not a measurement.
{"formula": "ZrS4Cl6", "space_group": "P-1", "property": "refractive index and optical absorption", "method": {"name": "r²SCAN+rVV10 by independent particles, moved to HSE06's gap, without excitons, local fields, phonons or spin–orbit coupling", "program": "dft", "known_error": "In our tests on three crystals of molecules or rare-gas atoms the refractive index was 6 to 9% too high, partly because their relaxed cells are denser than the measured ones."}, "notes": ["The onsets rest on HSE06's gap, which is too narrow in such crystals, and leave out excitons, which lower a real edge and so take back much of that error, or reverse it. In our two tests, that gap lay 0.3 and 0.4 eV above the measured edge of absorption.", "Coordinates of k are in the reciprocal axes of the conventional cell."], "caution": "The crystal's structure or ground state is in some doubt; see the notes after the results.", "values": {"refractive_index_at_long_wavelengths": 2.31, "electronic_permittivity": 5.34, "refractive_index_at_589_nm": 2.7, "refractive_index_at_589_nm_by_polarisation": {"at 25° from c": 2.15, "at 57° from a": 2.89, "at 36° from b": 2.99}, "birefringence_at_long_wavelengths": 0.553, "birefringence_at_589_nm": 0.843, "abbe_number": null, "onset_of_direct_absorption_at_1_per_μm_eV": 2.23, "onset_above_band_gap_eV": 0.03, "onset_of_direct_absorption_at_10_per_μm_eV": 2.41, "direct_absorption_at_589_nm_per_μm": 0, "efficiency_of_an_ideal_solar_cell_0.5_μm_thick_by_direct_absorption_percent": 17.4}, "structure": {"cell": {"a": 6.996, "b": 7.045, "c": 7.594, "alpha": 61.96, "beta": 67.53, "gamma": 60.32}, "sites": [["Zr", "1a", 0, 0, 0], ["S", "2i", 0.3424, 0.433, 0.6802], ["S", "2i", 0.3904, 0.7344, 0.4991], ["Cl", "2i", 0.028, 0.1714, 0.2073], ["Cl", "2i", 0.1354, 0.6111, 0.2478], ["Cl", "2i", 0.3981, 0.9427, 0.8275]], "relaxed_in": "r²SCAN+rVV10", "starting_structure": "a calculated one from the Open Quantum Materials Database"}, "ground_state": {"method": "r²SCAN+rVV10", "program": "dft", "energy_above_hull_meV_per_atom": 1, "magnetic_order": "none"}, "notes_on_the_results": {"notes": ["Every transition is moved up by 0.62 eV, which makes the least direct gap 2.21 eV, as in HSE06. That is also its band gap, to within 0.02 eV.", "The transition across r²SCAN+rVV10's least direct gap, at the zone-boundary point k = (0.5, 0.5, 0), is weak: its Kane energy 2|p|²/m is 0.20 eV, as a mean over polarisations. No transition at that point up to 3.0 eV higher has a mean Kane energy of 1 eV.", "Some polarisation reaches 1 per μm at 2.21 eV, and at 2.39 eV all of them do, a spread of 0.18 eV. The first polarisation lies at 38° from b and the last at 18° from c, 86° apart.", "Up to 9 eV, the mean ε₂, smoothed by 0.1 eV, has peaks of 5.0 at 2.6 eV, 8.1 at 4.2 eV, 5.6 at 5.3 eV and 3.7 at 8.3 eV.", "The mean index rises by 0.2688 from 656 to 486 nm, for an Abbe number of 6.4, which doesn't count, since the crystal absorbs at or near those wavelengths.", "Sunlight (AM1.5G) offers 10.7 mA/cm² above the band gap of 2.20 eV, of which a film 500 nm thick on a mirror, with no reflection at its front, absorbs 10.0. With only the radiative loss of a perfect absorber with that gap, a film's efficiency would be 17.4%.", "The remaining notes are on the crystal's structure and ground state.", "In our tests on crystals of molecules, so narrow a gap in r²SCAN+rVV10 was typically 25 to 40% narrower than HSE06's."]}, "run_times": {"this_property": ["HSE06 single point with band energies (11 atoms, 48 k-points, bands at 6 k-points): 19 s on 16 vCPUs (Intel Xeon).", "r²SCAN+rVV10 single point with independent-particle optics (11 atoms, 4×4×4 k-mesh, 96 bands, k·p interpolation between the k-points): 92 s on 4 vCPUs (Intel Xeon).", "r²SCAN+rVV10 single point with independent-particle optics (11 atoms, 4×4×4 k-mesh, 1 k-point for the optics, 25 empty bands): 20 s on 16 vCPUs (Intel Xeon).", "Together these used 17 vCPU-minutes."]}}